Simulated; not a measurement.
{"formula": "Pt9CuSn2", "space_group": "P4/mmm", "property": "electric field gradients and quadrupole couplings", "method": {"name": "r²SCAN", "program": "dft", "known_error": "These runs use's own PAW data, which differ from the ground state's."}, "notes": ["The gradients are for atoms at rest. Vzz is the tensor's principal value of largest size. A site's number counts its element's sites in the structure's order.", "Spin–orbit coupling is left out, which can move the gradients at and beside Pt and Sn. In our tests it moved some heavy elements' by next to nothing, and Bi's in Bi₂Se₃ by over half."], "caution": "Some of these results are doubtful; see the notes after them.", "structure": {"cell": {"a": 3.972, "c": 11.927}, "sites": [["Pt", "1a", 0, 0, 0], ["Pt", "2e", 0, 0.5, 0.5], ["Pt", "2g", 0, 0, 0.3306], ["Pt", "4i", 0, 0.5, 0.1571], ["Cu", "1c", 0.5, 0.5, 0], ["Sn", "2h", 0.5, 0.5, 0.3244]], "relaxed_in": "r²SCAN", "starting_structure": "a calculated one from the Alexandria database"}, "values": {"sites": {"Pt1": {"Vzz_1e21_V_per_m2": -2.55, "asymmetry": 0.0, "Vzz_axis": "along c"}, "Pt2": {"Vzz_1e21_V_per_m2": -14.6, "asymmetry": 0.1, "Vzz_axis": "at right angles to c"}, "Pt3": {"Vzz_1e21_V_per_m2": -15.3, "asymmetry": 0.0, "Vzz_axis": "along c"}, "Pt4": {"Vzz_1e21_V_per_m2": -7.67, "asymmetry": 0.03, "Vzz_axis": "at right angles to c"}, "Cu": {"Vzz_1e21_V_per_m2": null}, "Sn": {"Vzz_1e21_V_per_m2": 0.57, "asymmetry": 0.0}}}, "ground_state": {"method": "r²SCAN", "program": "dft", "energy_above_hull_meV_per_atom": 24, "magnetic_order": "none"}, "notes_on_the_results": {"notes": ["In 10²¹ V/m², Vzz comes out as +0.09 (asymmetry 0.00) at Cu. That isn't given as a value, since it changes much with the k-points.", "By Löwdin's projections in the DFT code, Pt2's d orbitals hold 9.05 electrons, and dxy + dx²−y² − (dxz + dyz)/2 − dz² is +0.04, with z along the axis of Vzz; Pt3's d orbitals hold 9.07 electrons, and dxy + dx²−y² − (dxz + dyz)/2 − dz² is +0.01, with z along the axis of Vzz; Pt4's d orbitals hold 9.02 electrons, and dxy + dx²−y² − (dxz + dyz)/2 − dz² is +0.08, with z along the axis of Vzz. These counts move charge from anions to cations, so they compare only between sites with like neighbours, and to about 0.03 electron. A positive imbalance makes Vzz more positive, but uneven p orbitals, which aren't counted, often outweigh it.", "The gradient at Pt1, Pt2, Pt3 and Pt4 is what is left of large parts that cancel.", "At Sn, a coarser mesh of k-points may change the gradient by up to a quarter, or by 0.04 × 10²¹ V/m² where it is small.", "We haven't compared a gradient at Pt1, Pt2, Pt3 and Pt4 with measurement, so the known error doesn't cover it."]}, "run_times": {"this_property": ["r²SCAN single point with electric field gradients (12 atoms, 1,014 k-points): 1.7 min on 4 vCPUs (Intel Xeon).", "r²SCAN single point with electric field gradients on a coarser k-mesh as a check (12 atoms, 486 k-points): 30 s on 4 vCPUs (Intel Xeon).", "r²SCAN single point (12 atoms, 486 k-points): 54 s on 4 vCPUs (Intel Xeon).", "Together these used 12 vCPU-minutes."]}}